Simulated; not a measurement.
{"formula": "CaZn5Al7", "space_group": "Imm2", "property": "plasma frequency and Fermi velocity", "method": {"name": "r²SCAN", "program": "The DFT code and BoltzTraP2 26.3.1", "known_error": "In our tests on 28 metals, its plasma frequencies missed the measured ones by 13% in the median and were mostly too high, most of all in the magnets Fe and FeSn, at 1.7 and 2.6 times the measured."}, "notes": ["BoltzTraP2 interpolated the bands from 8092 irreducible k-points. The sums over the Fermi surface are at 300 K, without spin–orbit coupling. The plasma frequency is Drude's, unscreened. All electrons are taken to have one mean free path λ, which isn't calculated. Correlations that make electrons heavier are left out."], "values": {"plasma_frequency_eV": 6.13, "rms_fermi_velocity_1e5_m_per_s": 7.9, "resistivity_times_mean_free_path_1e-16_ohm_m2": 11.1, "lowest_plasma_frequency_eV": 5.88, "highest_plasma_frequency_eV": 6.52, "resistivity_times_mean_free_path_along_best_axis_1e-16_ohm_m2": 10.2, "resistivity_times_mean_free_path_along_worst_axis_1e-16_ohm_m2": 11.9}, "structure": {"cell": {"a": 5.151, "b": 9.058, "c": 9.24}, "sites": [["Ca", "2a", 0, 0, 0], ["Zn", "2b", 0, 0.5, 0.2804], ["Zn", "8e", 0.2491, 0.2523, 0.2491], ["Al", "2a", 0, 0, 0.3549], ["Al", "2a", 0, 0, 0.6426], ["Al", "2b", 0, 0.5, 0.7192], ["Al", "4d", 0, 0.2813, 0.4993], ["Al", "4d", 0, 0.3541, 0.9984]], "relaxed_in": "r²SCAN", "starting_structure": "a calculated one from the Alexandria database"}, "ground_state": {"method": "r²SCAN", "program": "dft", "energy_above_hull_meV_per_atom": 69, "magnetic_order": "none"}, "notes_on_the_results": {"notes": ["The plasma frequency is 6.52 eV along c, 5.95 along a and 5.88 along b, with a root mean square of 6.13. On their own k-mesh, these sums have 0.38 states per eV and atom at the Fermi level.", "The resistivity times λ is 10.2 × 10⁻¹⁶ Ω m² along c, 11.5 along a and 11.9 along b, with a harmonic mean of 11.1."]}, "run_times": {"this_property": ["r²SCAN single point with band energies, 16 runs (13 atoms, 256 k-points): from 13 s (bands at 200 k-points) to 67 s (bands at 1,618 k-points) on 16 vCPUs (AMD EPYC), summing to 10 min.", "BoltzTraP2, band interpolation and Boltzmann transport, 5 runs (13 atoms): from 10 s (7 bands, 72 irreducible k-points) to 51 s (8 bands, 2,823 irreducible k-points) on 4 vCPUs (AMD EPYC), summing to 1.7 min.", "BoltzTraP2, band interpolation and Boltzmann transport (13 atoms, 8 bands, 8,092 irreducible k-points): 3.4 min on 32 vCPUs (AMD EPYC).", "Together these used 4.6 vCPU-hours."]}}